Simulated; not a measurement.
{"step": "Ti(N(CH3)2)4* → Ti(N(CH3)2)3* + N(CH3)2*", "face": "C54-TiSi₂(111)", "about": "Part of a network of reactions for the thermal atomic layer deposition of TiSi2 on itself. The slab was cut from the crystal at rev-vdW-DF2's lattice (a = 4.805, b = 8.267, c = 8.541 Å), and is 6.9 Å thick, with its lowest 42% of atoms held and Si outermost. In rev-vdW-DF2 it had the lowest surface energy of 26 endings of 9 low-index faces that aren't polar, each in its smallest cell, at chemical potentials midway between those of the film's equilibria with its two neighbouring solids. In rev-vdW-DF2's tests of this slab with Cl, CO and an adatom, a finer k-mesh than the energies' moved an energy of adsorption by up to 0.01 eV (1.1%), a wider cell (where the site was the same) by 0.006 eV (0.5%), and more held layers by 0.04 eV (3.5%), where the percentages are of those energies' mean size. The film is taken to be this form of the crystal, though it may grow in another, or be amorphous.", "method": "Plane-wave PAW DFT in our DFT code. rev-vdW-DF2 made the structures and vibrations, from starts that learned potentials proposed, and r²SCAN+rVV10, optB88-vdW and RPBE are single points on those structures. optB88-vdW is close kin to rev-vdW-DF2, so their agreement shows little, and RPBE has no dispersion, so it binds large fragments too weakly. A star marks what is adsorbed. Each fragment is alone in its cell on a clean face, where a film that grows is crowded and rough. Energies are electronic, with no zero-point energy unless they say so. The slab is Ti32Si64, with its lowest 40 atoms held, in a cell of 1.82 nm² by 27.5 Å, with a dipole correction. Its k-mesh is 2×2 shifted for structures and 2×2 shifted for energies, which are extrapolated from a Gaussian smearing of 0.2 eV. Each energy had a search for lower electronic states. rev-vdW-DF2's also tested for a magnet, and the other methods have spin only where it found one. Wavenumbers are with the slab held still, so by the reduced mass the stretch of a bond to one of its atoms is too low, by up to about half where that atom is much the lighter. Reactants and products are each at their lowest found, and apart, from runs that aren't among those timed here. For a metal complex that any cycle doses, a whole silane, H2, O2, O3 and N2O, that is only among the forms in which it lands from the gas. Free molecules and solids were relaxed in rev-vdW-DF2 too, in cells and meshes of their own, and each method has one cutoff for them and the slab. Atoms count as bonded within 1.22 times the sum of their covalent radii plus 0.1 Å, and hollows of different stacking aren't told apart.", "search": "The learned potential PET-MAD began 18 scans and 40 guesses with the bonds half made, and refined the lowest, which it also tried at 24 other places. Another learned potential climbed from 32 copies of the lowest tops. DFT tried 4 of the lowest paths, and a lower one may exist. Moves between sites and conformers are taken to be faster than the step. One calculator jumped between all these structures, which is the likely cause of any warning on its trajectory's energy.", "known_errors": ["Against 15 barriers of small molecules on Ru, Rh, Ir and NiAl, derived from measurements (three are those of functionals that match molecular beams, one of them RPBE), the mean absolute error was 0.41 eV (46% of the mean size) in rev-vdW-DF2, 0.50 (55%) in r²SCAN+rVV10, 0.35 (39%) in optB88-vdW and 0.16 (18%) in RPBE. On average rev-vdW-DF2 put the 7 from the gas 0.56 eV (77%) too low, the 5 splittings on the surface 0.29 eV (31%) too low and the 3 recombinations 0.28 eV (22%) too high. In rev-vdW-DF2, 29 differences between them of over 0.2 eV (0.87 on average) were 58% off, and 86% had the right sign. So rev-vdW-DF2 missed our pass mark (0.2 eV and 25%, with differences under 50% off and 85% right in sign). RPBE met it. Trends between faces are barely tested. No measured case had a halogen, a precursor or a large ligand, or was on Mo or a silicide.", "In all 26 whole reactions that were checked against tabulated enthalpies (of metal halides, carbonyls and RuO₄), all four methods put the way from the gaseous precursor to the film too far uphill, by a mean 1.6 to 1.9 eV a molecule (47% to 57% of the mean size). Their spread doesn't show this error, and how it's shared among the steps is unknown.", "A random 162 steps were searched again on PET-MAD alone, about three times as hard and from another seed. In rev-vdW-DF2 its top was over 0.1 eV lower (about 14% of a typical barrier) in 24, and that much higher in 11. Only 10 of the lower ones were converged saddles that lead to the products, and those were at most 0.5 eV lower.", "As a test of the program alone, VASP made r²SCAN+rVV10 single points on the same structures for 1099 steps of smaller fragments without spin. Its barriers differed from our DFT code's by a mean 0.004 eV (0.6% of their mean size), and by at most 0.03."], "outcome": "The top is a saddle that was converged on DFT's forces, with a negative curvature along its mode. DFT relaxations from its two sides gave the structures before and after it. Those could stop at 0.05 eV/Å, so either may be a shelf and no true minimum.", "top_above_the_reactants_eV": {"rev-vdW-DF2": 0.31, "r²SCAN+rVV10": 0.35, "optB88-vdW": 0.31, "RPBE": 0.26, "range": "0.09 eV, 29% of their mean size (0.04 eV without RPBE)"}, "top_above_the_free_molecule_eV": {"rev-vdW-DF2": -1.55, "r²SCAN+rVV10": -1.68, "optB88-vdW": -1.68, "RPBE": 0.64, "range": "2.32 eV, 167% of their mean size (0.13 eV without RPBE)", "signs": "differ, but only by RPBE's"}, "reaction_energy_eV": {"rev-vdW-DF2": -0.41, "r²SCAN+rVV10": -0.43, "optB88-vdW": -0.29, "RPBE": -0.32, "range": "0.14 eV, 39% of their mean size (0.14 eV without RPBE)", "signs": "agree"}, "rates": {"about": "By transition-state theory, at kT/h over the highest in free energy of the top and the two sides, with no tunnelling, diffusion or count of equivalent paths. Where two fragments meet, a constant is per site, and is to be multiplied by both coverages. The adsorbate's atoms vibrate harmonically on a rigid slab, with imaginary modes and those under 50 cm⁻¹ raised to that, which understates the entropy of what is loosely bound.", "°C": [200, 300, 400], "forward": {"rev-vdW-DF2_zero_point_change_to_the_top_eV": -0.03, "rev-vdW-DF2_prefactor_over_the_top_at_300_°C_per_s": "6.3e+12", "log10_rate_constant_per_s": {"rev-vdW-DF2": [9.8, 10.4, 10.8], "r²SCAN+rVV10": [9.4, 10.0, 10.5], "optB88-vdW": [9.8, 10.4, 10.8], "RPBE": [10.3, 10.7, 11.1], "range": [0.9, 0.7, 0.6], "range_without_RPBE": [0.4, 0.4, 0.3]}}, "backward": {"rev-vdW-DF2_zero_point_change_to_the_top_eV": -0.01, "rev-vdW-DF2_prefactor_over_the_top_at_300_°C_per_s": "1.0e+13", "log10_rate_constant_per_s": {"rev-vdW-DF2": [5.5, 6.8, 7.8], "r²SCAN+rVV10": [4.8, 6.2, 7.2], "optB88-vdW": [6.8, 7.9, 8.7], "RPBE": [6.9, 8.0, 8.7], "range": [2.1, 1.8, 1.5], "range_without_RPBE": [2.0, 1.7, 1.5]}}, "from_the_gas": {"about": "Of an ideal gas that is trapped at every collision, and then either leaves or takes this step, on 15 sites a nm².", "collisions_per_site_and_s_at_10_Pa": [5400.0, 4900.0, 4500.0], "log10_chance_per_collision": {"rev-vdW-DF2": [0.0, 0.0, 0.0], "r²SCAN+rVV10": [0.0, 0.0, 0.0], "optB88-vdW": [0.0, 0.0, 0.0], "RPBE": [-17.7, -16.2, -15.1], "range": [17.7, 16.2, 15.1], "range_without_RPBE": [0.0, 0.0, 0.0]}}}, "in_rev-vdW-DF2": {"apart": {"Ti(N(CH3)2)4*": "Ti to 2 Si and 1 Ti; N to 1 Si (×2)", "Ti(N(CH3)2)3*": "Ti to 3 Si and 1 Ti; N to 1 Si (×2)", "N(CH3)2*": "N to 1 Si and 1 Ti"}, "along_the_path": {"before": {"eV_against_the_top_on_the_structures_mesh": -0.31, "parting_Ti1–N6_Å": 2.31, "bonded": "Ti to 2 Si and 1 Ti; N to 1 Si (×2)"}, "top": {"eV_against_the_top_on_the_structures_mesh": 0.0, "parting_Ti1–N6_Å": 3.21, "bonded": "Ti to 2 Si and 1 Ti; N to 1 Si (×2)"}, "after": {"eV_against_the_top_on_the_structures_mesh": -0.28, "parting_Ti1–N6_Å": 3.92, "bonded": "Ti to 2 Si and 1 Ti; N to 1 Si and 1 Ti; N to 1 Si"}}, "at_the_top": {"bonds_to_the_slab_Å": {"Ti1–Si(s)": [2.95, 2.97], "Ti1–Ti(s)": [2.96], "N6–Si(s)": [1.79], "N33–Si(s)": [1.91]}, "own_bonds_Å": {"C2–N6": 1.46, "N6–C7": 1.45, "Ti1–N15": 1.91, "C11–N15": 1.45, "N15–C16": 1.46, "Ti1–N24": 1.92, "C20–N24": 1.45, "N24–C25": 1.45, "Ti1–N33": 2.16, "C29–N33": 1.48, "N33–C34": 1.48}, "bader_charge_e": -0.64, "bader_charges_e": {"Ti1": 1.67, "C2": 0.34, "N6": -1.41, "C7": 0.35, "C11": 0.33, "N15": -1.11, "C16": 0.33, "C20": 0.34, "N24": -1.1, "C25": 0.31, "C29": 0.29, "N33": -1.35, "C34": 0.3}, "work_function_eV": {"clean": 4.68, "with_it": 3.6}, "d_band_centre_of_the_bonded_atoms_when_clean_eV": 1.13, "largest_move_of_a_slab_atom_Å": 0.38, "wavenumbers_cm-1": "122i 51 56 62 76 79 98 113 115 129 146 150 162 176 188 191 208 218 222 238 246 251 258 270 273 277 288 299 313 334 338 350 366 396 444 471 505 550 573 880 924 931 939 1012 1030 1034 1041 1052 1053 1066 1070 1095 1100 1101 1110 1118 1127 1130 1148 1202 1222 1228 1234 1377 1381 1383 1384 1399 1402 1403 1405 1408 1410 1417 1420 1423 1425 1428 1432 1435 1437 1439 1445 1449 1452 1458 1461 2855 2856 2860 2867 2869 2879 2897 2898 2902 2904 2908 2910 2916 2937 2962 2978 2986 2993 2998 3004 3017 3022 3024 3037", "structure_Å": "Ti1 0.00 0.00 2.01; C2 -3.95 -0.19 2.65; H3 -3.98 0.83 2.24; H4 -4.97 -0.60 2.64; H5 -3.62 -0.13 3.71; N6 -3.04 -1.03 1.88; C7 -2.94 -2.36 2.44; H8 -2.49 -2.33 3.45; H9 -3.94 -2.83 2.52; H10 -2.32 -3.00 1.80; C11 0.24 -3.00 2.78; H12 -0.35 -3.52 3.56; H13 1.26 -3.45 2.79; H14 -0.21 -3.22 1.81; N15 0.30 -1.58 3.04; C16 0.84 -1.34 4.37; H17 1.81 -1.86 4.51; H18 0.15 -1.72 5.15; H19 1.00 -0.27 4.57; C20 -1.29 1.13 4.50; H21 -1.24 0.09 4.84; H22 -0.64 1.75 5.14; H23 -2.33 1.49 4.67; N24 -0.94 1.26 3.10; C25 -1.34 2.56 2.59; H26 -0.87 3.39 3.17; H27 -1.06 2.69 1.54; H28 -2.44 2.70 2.65; C29 3.08 -0.03 2.47; H30 3.07 -0.17 3.56; H31 2.99 -1.00 1.97; H32 4.06 0.42 2.19; N33 1.98 0.87 2.06; C34 2.11 2.16 2.76; H35 3.12 2.58 2.61; H36 1.94 2.03 3.84; H37 1.38 2.89 2.38; Ti(s) -0.18 0.18 -0.95; Si(s) 2.01 1.13 0.17; Si(s) -2.40 -0.45 0.32"}}, "notes": ["Ti(N(CH3)2)4* is taken as it lands from the gas, with no full bond from its Ti to the slab. A form with one may be much lower, and may be the one in which it lands on another face.", "Whatever has over nine atoms other than H is in a wider cell than the rest. Each energy is taken against its own cell's clean slab.", "In RPBE the reactant lies above the free molecule at this structure, so that method's rates here mean little."], "run_times": ["a search for a fragment's poses with the learned potential PET-MAD (133 atoms): 2,240 s on 16 vCPUs (AMD EPYC).", "a search for a step's saddles with the learned potential PET-MAD (133 atoms): 3,139 s on 16 vCPUs (AMD EPYC).", "rev-vdW-DF2 search for a saddle and its ends in our DFT code, with the learned potential PET-MAD choosing the steps, 2 runs (133 atoms): 863 to 6,210 s each on 16 vCPUs (AMD EPYC).", "rev-vdW-DF2 relaxation of a slab in our DFT code (96 atoms): 48 s on 16 vCPUs (AMD EPYC).", "rev-vdW-DF2 single point on a slab in our DFT code, with a search for lower electronic states, 3 runs (96 to 133 atoms): 40 to 330 s each on 16 vCPUs (AMD EPYC).", "r²SCAN+rVV10 single point on a slab in our DFT code, with a search for lower electronic states, 2 runs (96 to 133 atoms): 135 to 173 s each on 16 vCPUs (AMD EPYC).", "optB88-vdW single point on a slab in our DFT code, with a search for lower electronic states, 2 runs (96 to 133 atoms): 49 to 59 s each on 16 vCPUs (AMD EPYC).", "RPBE single point on a slab in our DFT code, with a search for lower electronic states, 2 runs (96 to 133 atoms): 27 to 50 s each on 16 vCPUs (AMD EPYC).", "searches for saddles and their ends with a learned potential, and not DFT (133 atoms): 27 s on one shared H100.", "rev-vdW-DF2 force constants of an adsorbate by finite differences in our DFT code, 7 runs (133 atoms): 809 to 1,443 s each on 16 vCPUs (AMD EPYC)."]}